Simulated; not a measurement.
{"formula": "K2As", "space_group": "R-3m", "property": "Bader charges", "method": {"name": "r²SCAN+rVV10, with Bader's analysis of the density", "program": "our DFT code", "known_error": "In our tests on over 100 crystals, our DFT code's and VASP's mean charges of an element differed by 0.01 e in the median, and by about 0.3 e at most, in perchlorates, where our DFT code's match a calculation with all the electrons."}, "notes": ["A Bader charge is not an oxidation state: in a salt it's usually smaller, and in an alloy it also counts how the atoms share the space.", "Our own script averages the atoms' charges, and gives any maximum of the density on a bond between two like atoms of a non-metal or metalloid to those atoms."], "caution": "The crystal's structure or ground state is in some doubt; see the notes after the results.", "values": {"mean_charges_e": {"K": 0.72, "As": -1.44}, "mean_basin_volumes_Å3": {"K": 24.0, "As": 50.4}}, "structure": {"cell": {"a": 5.578, "c": 21.969}, "sites": [["K", "6c", 0, 0, 0.1416], ["K", "6c", 0, 0, 0.2963], ["As", "6c", 0, 0, 0.4415]], "relaxed_in": "r²SCAN+rVV10", "starting_structure": "a calculated one from the Alexandria database"}, "ground_state": {"method": "r²SCAN+rVV10", "program": "our DFT code", "energy_above_hull_meV_per_atom": 21, "magnetic_order": "none"}, "notes_on_the_results": {"notes": ["The remaining notes are on the crystal's structure and ground state.", "In r²SCAN+rVV10, a gap as narrow as this crystal's is often half the real one, or less."]}, "run_times": {"this_property": ["Our DFT code, r²SCAN+rVV10 single point with Bader charges (6 atoms, 196 k-points): 19 s on 4 vCPUs (Intel Xeon)."]}}